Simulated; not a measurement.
{"formula": "Ba4InO", "space_group": "I4_1/a", "property": "magnetic moments under pressure", "method": {"name": "r²SCAN, from cells of slightly less and more volume with the shape and atoms relaxed, at 0 K", "program": "dft", "known_error": "In our tests of r²SCAN on three strongly magnetic metals, the net moment's fall with pressure was within 12% of the measured one in two of them, but three times too small in YFe₂, and in 29 crystals whose d ln m/d ln V was 1 or more, another meta-GGA found no magnetic order in half, and typically differed by a factor of two in the rest."}, "notes": ["The remaining notes are on the crystal's structure and ground state.", "r²SCAN can give a metal moments that are too large, or that the real one lacks, and can choose the wrong order."], "caution": "Some of these results are doubtful; see the notes after them.", "values": {"log_moment_slope_with_log_volume": 0.51, "hydrostatic_bulk_modulus_GPa": 16.7}, "structure": {"origin_choice": 2, "cell": {"a": 7.616, "c": 18.415}, "sites": [["Ba", "16f", 0.1312, 0.0042, 0.3044], ["In", "4a", 0, 0.25, 0.125], ["O", "4b", 0, 0.25, 0.625]], "relaxed_in": "r²SCAN", "starting_structure": "a calculated one from the Alexandria database"}, "ground_state": {"method": "r²SCAN", "program": "dft", "energy_above_hull_meV_per_atom": 82, "magnetic_order": "ferromagnetic", "kind_of_order_is_decided_in_this_method": false}, "notes_on_the_results": {"notes": ["With 2% less and more volume (steps of 0.02 in ln V), and the shape and atoms relaxed, in the same magnetic order, the pressure changes by +0.35 and −0.32 GPa, which is a bulk modulus of 16.7 GPa. Each 1% of volume changes a by 0.30% and c by 0.40%.", "The integral of the spin density's size, which is 0.25 μB per atom, changes by −0.88% when squeezed and by +1.17% when stretched, so d ln m/d ln V is 0.51. The net moment doesn't change.", "Its elastic constants didn't settle whether the structure is mechanically stable, and these results are for it with its symmetry kept.", "The remaining notes are on the crystal's structure and ground state.", "Another structure of this formula, one from Alexandria in space group Cmcm, lies 53 meV per atom below the crystal."]}, "run_times": {"this_property": ["r²SCAN relaxation in a fixed cell, 5 runs (12 atoms, 200 k-points, spin-polarised): from 49 s (2 steps) to 1.7 min (3 steps) on 16 vCPUs (Intel Xeon), summing to 5.6 min."]}}